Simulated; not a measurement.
{"formula": "Ba3Ag4Ge4", "space_group": "Immm", "property": "relaxed structure and formation energy", "method": {"name": "r²SCAN", "program": "dft", "known_error": "On alloys and other crystals with few anions or none in our tests, it missed measured formation enthalpies by 0.05 eV per atom and volumes by 1.5% on average. Its competing phases and elements may have used any of our builds. Put on one zero, their energies agreed within 0.13 meV per atom in nine of ten, but about one magnetic run in fifty ended in another state."}, "notes": ["A learned potential took the relaxation's first steps, and DFT finished it. No distortion of lower symmetry was looked for, except any that an order of spins or orbitals brings, so the crystal may be unstable against one.", "The hull is built from a list of measured and predicted phases of these elements, in the same method. Most of those were relaxed by a learned potential and then loosely by DFT, which in a few left the potential's cell as it was.", "In our tests the cohesive energies of 22 transition metals missed by 0.4 eV per atom on average, and a compound carries its elements' errors in proportion.", "The states at the Fermi level are averaged over about 0.1 eV.", "A label such as Ba1 counts that element's sites, in the structure's order.", "The formation energy is relative to bcc Ba, fcc Ag and diamond Ge.", "Our list of phases has no other structure of this formula, so none was compared."], "values": {"formation_energy_eV_per_atom": -0.417, "energy_above_hull_meV_per_atom": 66, "cohesive_energy_eV_per_atom": 3.43, "band_gap_eV": 0.0, "states_at_fermi_level_per_eV_per_atom": 0.5, "unenhanced_sommerfeld_coefficient_mJ_per_K2_per_mol_of_atoms": 1.17, "density_g_per_cm3": 6.57, "volume_Å3_per_atom": 26.07, "magnetic_order": "none", "dimensions_of_bonding": 3, "is_polar": false, "nearest_neighbours_Å": {"Ge–Ge": 2.46, "Ag–Ge": 2.66, "Ba–Ag": 3.48}, "neighbours": {"Ba1": "4 Ag at 3.48 Å and 8 Ge at 3.52 Å", "Ba2": "8 Ag (2 at 3.50, 2 at 3.53 and 4 at 3.58 Å) and 6 Ge (4 at 3.53 and 2 at 3.61 Å) [1 more Ge at 4.00 Å]", "Ag1": "4 Ge (2 at 2.69 and 2 at 2.71 Å), 4 Ag at 3.30 Å and 4 Ba (2 at 3.50 and 2 at 3.53 Å)", "Ag2": "3 Ge (1 at 2.66 and 2 at 2.68 Å) and 6 Ba (2 at 3.48 and 4 at 3.58 Å)", "Ge1": "1 Ge at 2.46 Å, 2 Ag at 2.68 Å and 6 Ba (4 at 3.52 and 2 at 3.61 Å)", "Ge2": "5 Ag (1 at 2.66, 2 at 2.69 and 2 at 2.71 Å) and 4 Ba at 3.53 Å [1 more Ba at 4.00 Å]"}, "lowest_mixture_of_other_formulas": [{"formula": "Ba2AgGe3", "space_group": "Fddd", "share_of_atoms": 0.727, "formation_energy_eV_per_atom": -0.621, "structure_is_by_analogy": true}, {"formula": "BaAg13", "space_group": "Fm-3c", "share_of_atoms": 0.159, "formation_energy_eV_per_atom": -0.075, "structure_is_by_analogy": true}, {"formula": "BaAg5", "space_group": "P6/mmm", "share_of_atoms": 0.114, "formation_energy_eV_per_atom": -0.164, "structure_is_from": "the Materials Project"}], "energy_above_that_mixture_meV_per_atom": 66}, "structure": {"cell": {"a": 4.63, "b": 4.691, "c": 26.411}, "sites": [["Ba", "2a", 0, 0, 0], ["Ba", "4j", 0.5, 0, 0.1504], ["Ag", "4i", 0, 0, 0.2496], ["Ag", "4j", 0.5, 0, 0.4026], ["Ge", "4i", 0, 0, 0.4534], ["Ge", "4j", 0.5, 0, 0.3018]], "relaxed_in": "r²SCAN", "before_relaxation": {"source": "a calculated one from the Alexandria database", "space_group": "Immm", "cell": {"a": 4.662, "b": 4.737, "c": 26.626}, "sites": [["Ba", "2a", 0, 0, 0], ["Ba", "4j", 0.5, 0, 0.1499], ["Ag", "4i", 0, 0, 0.2496], ["Ag", "4j", 0.5, 0, 0.4024], ["Ge", "4i", 0, 0, 0.453], ["Ge", "4j", 0.5, 0, 0.3015]]}}, "notes_on_the_results": {"notes": ["No lower state came from starting with parallel or opposed spins."]}, "run_times": {"relaxation_and_ground_state": ["The learned potential PET-MAD, first guess at the structure, which DFT may not use (11 atoms): 11 s on 4 vCPUs (AMD EPYC).", "r²SCAN single point, 11 runs (11 atoms): from 14 s (120 k-points, light settings) to 36 s (324 k-points) on 4 vCPUs (AMD EPYC), summing to 4.5 min.", "r²SCAN single point, 2 runs (22 atoms, spin-polarised, light settings): 47 s (120 k-points) and 53 s (64 k-points) on 16 vCPUs (AMD EPYC).", "r²SCAN relaxation (11 atoms, 128 k-points, 5 steps): 10 s on 16 vCPUs (AMD EPYC).", "r²SCAN single point with band energies (11 atoms, 144 k-points, bands at 142 k-points): 19 s on 16 vCPUs (AMD EPYC).", "Together these used 53 vCPU-minutes."]}}